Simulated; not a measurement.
{"formula": "Ce4Tm11S22", "space_group": "C2/m", "property": "a calculation that gave no result", "of": {"calculation": "the analysis of the shells"}, "method": {"name": "the analysis of the shells, for the crystal as relaxed in r²SCAN", "program": "our DFT code"}, "notes": ["The remaining notes are on the crystal's structure and ground state.", "Tm is calculated as trivalent, with its 4f electrons held in the core, so their moment and levels are left out. Its PAW file is pslibrary's, regenerated with an added f projector that was set by agreement with VASP.", "r²SCAN leaves the 4f electron of trivalent Ce at the Fermi level, which can make an insulator a metal. A partly filled 4f shell has several states in r²SCAN, and a calculation can end in one that is up to 0.1 eV per atom above the lowest.", "r²SCAN can give a metal moments that are too large, or that the real one lacks, and can choose the wrong order."], "caution": "The crystal's structure or ground state is in some doubt; see the notes after the results.", "structure": {"cell": {"a": 38.855, "b": 3.922, "c": 11.272, "beta": 91.44}, "sites": [["Ce", "4i", 0.1048, 0, 0.0123], ["Ce", "4i", 0.3671, 0, 0.3492], ["Tm", "2a", 0, 0, 0], ["Tm", "4i", 0.0699, 0, 0.3608], ["Tm", "4i", 0.2027, 0, 0.9416], ["Tm", "4i", 0.2637, 0, 0.3525], ["Tm", "4i", 0.3421, 0, 0.6994], ["Tm", "4i", 0.4619, 0, 0.2698], ["S", "4i", 0.008, 0, 0.2403], ["S", "4i", 0.0872, 0, 0.753], ["S", "4i", 0.1351, 0, 0.4504], ["S", "4i", 0.1691, 0, 0.1514], ["S", "4i", 0.1897, 0, 0.6907], ["S", "4i", 0.255, 0, 0.1197], ["S", "4i", 0.2802, 0, 0.5901], ["S", "4i", 0.3497, 0, 0.092], ["S", "4i", 0.407, 0, 0.7862], ["S", "4i", 0.4442, 0, 0.4927], ["S", "4i", 0.4537, 0, 0.0307]], "relaxed_in": "r²SCAN", "starting_structure": "a calculated one from the Materials Project"}, "ground_state": {"method": "r²SCAN", "program": "our DFT code", "energy_above_hull_meV_per_atom": 0, "magnetic_order_without_the_4f_moments_of_Tm": "antiferromagnetic", "kind_of_order_is_decided_in_this_method": false}, "notes_on_the_results": {"notes": ["Our DFT code has no result, since this run didn't finish.", "The remaining notes are on the crystal's structure and ground state.", "The magnetic order is undecided, since the lowest states are too close to rank with confidence.", "The ground state's Fermi level lies about 0.8 eV above a gap of about 0.9 eV, with 5 electrons between them for every 37 atoms."]}, "run_times": {"this_calculation": ["Our DFT code, r²SCAN single point with density of states, with its SCF unconverged, 2 runs (74 atoms, 60 k-points, 216-point k-mesh for the density of states, spin-polarised): 87 min to 3.2 h each on 32 vCPUs (AMD EPYC).", "Our DFT code, r²SCAN single point with density of states, out of memory (74 atoms, 60 k-points, 216-point k-mesh for the density of states, spin-polarised): 4 s on 32 vCPUs (AMD EPYC).", "Together these used 148 vCPU-hours."]}}